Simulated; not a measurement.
{"formula": "Ni4AuS8", "space_group": "F-43m", "property": "plasma frequency and Fermi velocity", "method": {"name": "r²SCAN", "program": "The DFT code and BoltzTraP2 26.3.1", "known_error": "In our tests on 28 metals, its plasma frequencies missed the measured ones by 13% in the median and were mostly too high, most of all in the magnets Fe and FeSn, at 1.7 and 2.6 times the measured."}, "notes": ["BoltzTraP2 interpolated the bands from 45 irreducible k-points. The sums over the Fermi surface are at 300 K, without spin–orbit coupling. The plasma frequency is Drude's, unscreened. All electrons are taken to have one mean free path λ, which isn't calculated. Correlations that make electrons heavier are left out."], "values": {"plasma_frequency_eV": 2.2, "rms_fermi_velocity_1e5_m_per_s": 2.57, "resistivity_times_mean_free_path_1e-16_ohm_m2": 28.7}, "structure": {"cell": {"a": 9.638}, "sites": [["Ni", "16e", 0.378, 0.378, 0.378], ["Au", "4a", 0, 0, 0], ["S", "16e", 0.1419, 0.1419, 0.1419], ["S", "16e", 0.6119, 0.6119, 0.6119]], "relaxed_in": "r²SCAN", "starting_structure": "a calculated one from the Alexandria database"}, "ground_state": {"method": "r²SCAN", "program": "dft", "energy_above_hull_meV_per_atom": 106, "magnetic_order": "none"}, "notes_on_the_results": {"notes": ["On their own k-mesh, these sums have 0.48 states per eV and atom at the Fermi level."]}, "run_times": {"this_property": ["r²SCAN single point with band energies, 2 runs (13 atoms, 6×6×6 k-mesh): 15 s (bands at 20 k-points) and 20 s (bands at 45 k-points) on 4 vCPUs (AMD EPYC).", "r²SCAN single point with band energies (13 atoms, 6×6×6 k-mesh, bands at 320 k-points): 32 s on 16 vCPUs (AMD EPYC).", "BoltzTraP2, band interpolation and Boltzmann transport, 2 runs (13 atoms, 7 bands): 4 s (20 irreducible k-points) and 4 s (45 irreducible k-points) on 4 vCPUs (AMD EPYC).", "Together these used 11 vCPU-minutes."]}}